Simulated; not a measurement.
{"formula": "Tl3Mg2SnCl9", "space_group": "P-3m1", "property": "Bader charges", "method": {"name": "r²SCAN+rVV10, with Bader's analysis of the density", "program": "our DFT code", "known_error": "In our tests on over 100 crystals, our DFT code's and VASP's mean charges of an element differed by 0.01 e in the median, and by about 0.3 e at most, in perchlorates, where our DFT code's match a calculation with all the electrons."}, "notes": ["A Bader charge is not an oxidation state: in a salt it's usually smaller, and in an alloy it also counts how the atoms share the space.", "Our own script averages the atoms' charges, and gives any maximum of the density on a bond between two like atoms of a non-metal or metalloid to those atoms.", "The values leave out spin–orbit coupling.", "The remaining notes are on the crystal's structure and ground state.", "Without spin–orbit coupling, the gap in r²SCAN+rVV10 of a halide of Tl or Pb is typically about 10% too narrow.", "With spin–orbit coupling a gap in r²SCAN+rVV10 is usually too narrow, so it needn't be nearer the real one than the gap without."], "structure": {"cell": {"a": 7.138, "c": 9.164}, "sites": [["Tl", "1a", 0, 0, 0], ["Tl", "2d", "1/3", "2/3", 0.2919], ["Mg", "2d", "1/3", "2/3", 0.8432], ["Sn", "1b", 0, 0, 0.5], ["Cl", "3e", 0.5, 0, 0], ["Cl", "6i", 0.171, 0.829, 0.6923]], "relaxed_in": "r²SCAN+rVV10", "starting_structure": "a calculated one from the Alexandria database"}, "values": {"mean_charges_e": {"Tl": 0.81, "Mg": 1.74, "Sn": 1.39, "Cl": -0.81}, "mean_basin_volumes_Å3": {"Tl": 33.3, "Mg": 5.4, "Sn": 20.5, "Cl": 30.3}}, "ground_state": {"method": "r²SCAN+rVV10", "program": "our DFT code", "energy_above_hull_meV_per_atom": 54, "magnetic_order": "none"}, "run_times": {"this_property": ["Our DFT code, r²SCAN+rVV10 single point with Bader charges (15 atoms, 108 k-points): 40 s on 4 vCPUs (Intel Xeon)."]}}